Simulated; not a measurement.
{"formula": "TmCuPb", "space_group": "P6_3mc", "property": "plasma frequency and Fermi velocity", "method": {"name": "r²SCAN", "program": "Our DFT code and BoltzTraP2 26.3.1", "known_error": "In our tests on 28 metals, its plasma frequencies missed the measured ones by 13% in the median and were mostly too high, most of all in the magnets Fe and FeSn, at 1.7 and 2.6 times the measured."}, "notes": ["BoltzTraP2 interpolated the bands from 308 irreducible k-points. The sums over the Fermi surface are at 300 K, without spin–orbit coupling. The plasma frequency is Drude's, unscreened. All electrons are taken to have one mean free path λ, which isn't calculated. Correlations that make electrons heavier are left out.", "The remaining notes are on the crystal's structure and ground state.", "A real form can lie above another if it is made at high pressure or temperature. DFT can also misrank two forms, as r²SCAN puts rutile above anatase, and hcp Co above bcc.", "Tm is calculated as trivalent, with its 4f electrons held in the core, so their moment and levels are left out. Its PAW file is pslibrary's, regenerated with an added f projector that was set by agreement with VASP.", "The ground state's values with spin–orbit coupling are our DFT code's without it, plus the changes that VASP finds in r²SCAN, since our DFT code can't add it with our PAW files that hold 4f electrons in the core."], "structure": {"cell": {"a": 4.533, "c": 7.281}, "sites": [["Tm", "2a", 0, 0, 0], ["Cu", "2b", "1/3", "2/3", 0.1648], ["Pb", "2b", "1/3", "2/3", 0.7692]], "relaxed_in": "r²SCAN", "starting_structure": "a calculated one from the Materials Project"}, "values": {"plasma_frequency_eV": 2.18, "rms_fermi_velocity_1e5_m_per_s": 5.8, "resistivity_times_mean_free_path_1e-16_ohm_m2": 65.4, "lowest_plasma_frequency_eV": 1.47, "highest_plasma_frequency_eV": 2.46, "resistivity_times_mean_free_path_along_best_axis_1e-16_ohm_m2": 53.2, "resistivity_times_mean_free_path_along_worst_axis_1e-16_ohm_m2": 120}, "ground_state": {"method": "r²SCAN", "program": "our DFT code", "energy_above_hull_meV_per_atom": 30, "magnetic_order_without_4f_moments": "none"}, "notes_on_the_results": {"notes": ["The plasma frequency is 2.46 eV in the ab plane and 1.47 along c, with a root mean square of 2.18. On their own k-mesh, these sums have 0.12 states per eV and atom at the Fermi level.", "The resistivity times λ is 53.2 × 10⁻¹⁶ Ω m² in the ab plane and 120 along c, with a harmonic mean of 65.4.", "The remaining notes are on the crystal's structure and ground state.", "The crystal lies 30 meV per atom above another structure of this formula, one from OQMD in space group F-43m."]}, "run_times": {"this_property": ["Our DFT code, r²SCAN single point with band energies, 2 runs (6 atoms, 486 k-points): 16 s (bands at 56 k-points) and 34 s (bands at 135 k-points) on 4 vCPUs (AMD EPYC).", "Our DFT code, r²SCAN single point with band energies, 3 runs (6 atoms, 486 k-points): from 13 s (bands at 308 k-points) to 19 s (bands at 320 k-points) on 16 vCPUs (AMD EPYC), summing to 50 s.", "BoltzTraP2, band interpolation and Boltzmann transport, 3 runs (6 atoms, 4 bands): from 4 s (308 irreducible k-points) to 5 s (135 irreducible k-points) on 4 vCPUs (AMD EPYC), summing to 14 s.", "Together these used 18 vCPU-minutes."]}}